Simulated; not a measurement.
{"formula": "Rb3Y2ThS6", "space_group": "C2/m", "property": "Bader charges", "method": {"name": "r²SCAN+rVV10, with Bader's analysis of the density", "program": "our DFT code", "known_error": "In our tests on over 100 crystals, our DFT code's and VASP's mean charges of an element differed by 0.01 e in the median, and by about 0.3 e at most, in perchlorates, where our DFT code's match a calculation with all the electrons."}, "notes": ["A Bader charge is not an oxidation state: in a salt it's usually smaller, and in an alloy it also counts how the atoms share the space.", "Our own script averages the atoms' charges, and gives any maximum of the density on a bond between two like atoms of a non-metal or metalloid to those atoms.", "Electrons between the atoms, as in an electride, count as an atom's unless the density has a maximum there.", "The values leave out spin–orbit coupling."], "structure": {"cell": {"a": 7.048, "b": 12.211, "c": 7.986, "beta": 107.12}, "sites": [["Rb", "2a", 0, 0, 0], ["Rb", "4g", 0, 0.3332, 0], ["Y", "4h", 0, 0.1666, 0.5], ["Th", "2d", 0, 0.5, 0.5], ["S", "4i", 0.229, 0, 0.6979], ["S", "8j", 0.2342, 0.3315, 0.6977]], "relaxed_in": "r²SCAN+rVV10", "starting_structure": "a calculated one from the Alexandria database"}, "values": {"mean_charges_e": {"Rb": 0.78, "Y": 1.96, "Th": 2.27, "S": -1.42}, "mean_basin_volumes_Å3": {"Rb": 27.1, "Y": 15.1, "Th": 21.6, "S": 32.5}}, "ground_state": {"method": "r²SCAN+rVV10", "program": "our DFT code", "energy_above_hull_meV_per_atom": 26, "magnetic_order": "none"}, "notes_on_the_results": {"notes": ["The remaining notes are on the crystal's structure and ground state.", "The ground state's Fermi level lies about 0.4 eV above a gap of about 2.8 eV, with 1 electron between them for every 12 atoms."]}, "run_times": {"this_property": ["Our DFT code, r²SCAN+rVV10 single point with Bader charges (12 atoms, 294 k-points): 27 s on 16 vCPUs (Intel Xeon)."]}}